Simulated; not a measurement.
{"formula": "Ca6Pd5Sn", "space_group": "Immm", "property": "relaxed structure and formation energy", "method": {"name": "r²SCAN", "program": "dft", "known_error": "On alloys and other crystals with few anions or none in our tests, it missed measured formation enthalpies by 0.05 eV per atom and volumes by 1.5% on average. Its competing phases and elements may have used any of our builds. Put on one zero, their energies agreed within 0.13 meV per atom in nine of ten, but about one magnetic run in fifty ended in another state."}, "notes": ["A learned potential took the relaxation's first steps, and DFT finished it. No distortion of lower symmetry was looked for, except any that an order of spins or orbitals brings, so the crystal may be unstable against one.", "The values with spin–orbit coupling rest on a further run, with no atom moved. All the others leave it out.", "The hull is built from a list of measured and predicted phases of these elements, in the same method. Most of those were relaxed by a learned potential and then loosely by DFT, which in a few left the potential's cell as it was.", "In our tests the cohesive energies of 22 transition metals missed by 0.4 eV per atom on average, and a compound carries its elements' errors in proportion.", "The states at the Fermi level are averaged over about 0.1 eV.", "A label such as Ca1 counts that element's sites, in the structure's order.", "The formation energy is relative to fcc Ca, fcc Pd (ferromagnetic in r²SCAN, unlike the real metal; the moments lower that metal by about 10 meV per Pd atom) and grey Sn.", "Our list of phases has no other structure of this formula, so none was compared.", "r²SCAN puts grey tin, the reference for Sn, about 0.1 eV per atom too far below white tin, the metal (against the real difference in Mehl et al., arXiv:2010.07168). So a metal's formation energy can be about 0.1 eV too high for each Sn atom, as our fit to measured intermetallics also finds, with a wide scatter. That changes its energy above the hull only where elemental Sn is a competing phase."], "values": {"formation_energy_eV_per_atom": -0.641, "energy_above_hull_meV_per_atom": 72, "cohesive_energy_eV_per_atom": 3.66, "band_gap_eV": 0.0, "states_at_fermi_level_per_eV_per_atom": 0.41, "unenhanced_sommerfeld_coefficient_mJ_per_K2_per_mol_of_atoms": 0.96, "density_g_per_cm3": 5.47, "volume_Å3_per_atom": 22.56, "magnetic_order": "none", "formation_energy_with_spin_orbit_eV_per_atom": -0.636, "band_gap_with_spin_orbit_eV": 0.0, "states_at_fermi_level_with_spin_orbit_per_eV_per_atom": 0.41, "dimensions_of_bonding": 3, "is_polar": false, "nearest_neighbours_Å": {"Ca–Pd": 3.02, "Ca–Sn": 3.15}, "neighbours": {"Ca1": "6 Pd (4 at 3.03 and 2 at 3.04 Å), 2 Sn at 3.15 Å and 5 Ca (1 at 3.34 and 4 at 3.62 Å)", "Ca2": "7 Pd at 3.02 to 3.13 Å, 1 Sn at 3.17 Å and 6 Ca at 3.45 to 3.66 Å", "Pd1": "8 Ca (4 at 3.03 and 4 at 3.12 Å), 2 Sn at 3.56 Å and 4 Pd at 3.57 Å", "Pd2": "8 Ca (2 at 3.02, 2 at 3.03 and 4 at 3.06 Å) and 6 Pd (2 at 3.56, 2 at 3.57 and 2 at 3.64 Å)", "Pd3": "8 Ca (2 at 3.04, 2 at 3.08 and 4 at 3.13 Å), 2 Sn at 3.47 Å and 4 Pd (2 at 3.56 and 2 at 3.64 Å)", "Sn": "8 Ca (4 at 3.15 and 4 at 3.17 Å) and 6 Pd (4 at 3.47 and 2 at 3.56 Å)"}, "lowest_mixture_of_other_formulas": [{"formula": "CaPd", "space_group": "Cmcm", "share_of_atoms": 0.722, "formation_energy_eV_per_atom": -0.67, "structure_is_by_analogy": true}, {"formula": "Ca3Pd2Sn2", "space_group": "Pbcm", "share_of_atoms": 0.194, "formation_energy_eV_per_atom": -0.848, "structure_is_from": "Alexandria"}, {"formula": "Ca2Sn", "space_group": "Pnma", "share_of_atoms": 0.083, "formation_energy_eV_per_atom": -0.766, "structure_is_from": "the Materials Project"}], "energy_above_that_mixture_meV_per_atom": 72}, "structure": {"cell": {"a": 5.056, "b": 7.116, "c": 15.05}, "sites": [["Ca", "4g", 0, 0.2349, 0], ["Ca", "8l", 0, 0.2572, 0.3277], ["Pd", "2b", 0, 0.5, 0.5], ["Pd", "4i", 0, 0, 0.1679], ["Pd", "4j", 0.5, 0, 0.3419], ["Sn", "2c", 0.5, 0.5, 0]], "relaxed_in": "r²SCAN", "before_relaxation": {"source": "a calculated one from the Alexandria database", "space_group": "Immm", "cell": {"a": 5.022, "b": 7.34, "c": 14.988}, "sites": [["Ca", "4g", 0, 0.233, 0], ["Ca", "8l", 0, 0.2588, 0.3288], ["Pd", "2b", 0, 0.5, 0.5], ["Pd", "4i", 0, 0, 0.1699], ["Pd", "4j", 0.5, 0, 0.3427], ["Sn", "2c", 0.5, 0.5, 0]]}}, "notes_on_the_results": {"notes": ["No lower state came from starting with parallel spins."]}, "run_times": {"relaxation_and_ground_state": ["The learned potential PET-MAD, first guess at the structure, which DFT may not use (12 atoms): 14 s on 4 vCPUs (AMD EPYC).", "r²SCAN single point, 5 runs (12 atoms): from 12 s (135 k-points, light settings) to 29 s (135 k-points, spin-polarised, light settings) on 4 vCPUs, summing to 1.8 min.", "r²SCAN relaxation, 2 runs (12 atoms, 5 steps): 17 s (144 k-points) and 75 s (320 k-points) on 16 vCPUs (Intel Xeon).", "r²SCAN single point with band energies (12 atoms, 160 k-points, bands at 162 k-points): 13 s on 16 vCPUs (AMD EPYC).", "r²SCAN single point with density of states (12 atoms, 72 k-points, 576-point k-mesh for the density of states): 20 s on 16 vCPUs (Intel Xeon).", "r²SCAN+SOC single point with density of states (12 atoms, 72 k-points, 576-point k-mesh for the density of states): 41 s on 16 vCPUs (AMD EPYC).", "Together these used 52 vCPU-minutes."]}}